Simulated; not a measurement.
{"formula": "CuMn5(PO4)4", "space_group": "P2_1", "property": "effective masses", "method": {"name": "r²SCAN+U without spin–orbit coupling or phonons, as the bare bands' conductivity masses, averaged over each edge's carriers at 300 K", "program": "The DFT code and BoltzTraP2 26.3.1"}, "notes": ["A carrier's mass is the harmonic mean over directions.", "The distance to the next band is the least at one k-point, among the states within 0.1 eV of the edge.", "The moments are held in their order, which a real crystal may have lost at 300 K. Another order, even of nearly the same energy, can halve or double a heavy mass.", "Values are capped at 50 mₑ. A heavier mass is only rough, and the interpolation's noise can make it far too light.", "These masses can depend strongly on the U, and with the same U two codes differed by a quarter in one of our tests. Real carriers in such a crystal may hop as small polarons, which are left out.", "Coordinates of k are in the reciprocal axes of the conventional cell.", "The remaining notes are on the crystal's structure and ground state.", "r²SCAN binds monovalent Cu in oxides too weakly against divalent Cu and the metal, by about 0.1 eV for each Cu atom in our test against measurement. So it makes Cu₂O unstable against CuO and Cu, though the real one is stable.", "r²SCAN+U can choose the wrong magnetic order, or give one to a crystal that really has none."], "caution": "Some of these results are doubtful; see the notes after them.", "values": {"electron_mass_mₑ": 3.7, "electron_masses_by_direction_mₑ": {"along a": 1.2, "normal to the ab plane": "over 50", "along b": "over 50"}, "electron_density_of_states_mass_mₑ": 7.1, "effective_density_of_conduction_states_at_300_K_per_cm3": 4.8e+20, "conduction_bottom_at": "zone-boundary point k = (0, 0, 0.5)", "distance_to_the_next_conduction_band_of_its_spin_eV": 3.01, "hole_mass_mₑ": 5.0, "hole_masses_by_direction_mₑ": {"along a": 2.9, "along b": 4.3, "normal to the ab plane": 39}, "hole_density_of_states_mass_mₑ": 4.5, "effective_density_of_valence_states_at_300_K_per_cm3": 2.4e+20, "valence_top_at": "zone-boundary point k = (0.5, 0, −0.5)", "distance_to_the_next_valence_band_of_its_spin_eV": 0.04}, "structure": {"cell": {"a": 6.092, "b": 11.708, "c": 8.841, "beta": 99.01}, "sites": [["Cu", "2a", 0.0818, 0.0045, 0.1971], ["Mn", "2a", 0.0882, 0.3555, 0.4523], ["Mn", "2a", 0.124, 0.6528, 0.1271], ["Mn", "2a", 0.3778, 0.2625, 0.8799], ["Mn", "2a", 0.4126, 0.5781, 0.5591], ["Mn", "2a", 0.4259, 0.8954, 0.7622], ["P", "2a", 0.047, 0.3735, 0.1124], ["P", "2a", 0.1406, 0.1085, 0.5892], ["P", "2a", 0.3614, 0.8236, 0.4051], ["P", "2a", 0.4363, 0.5347, 0.894], ["O", "2a", -0.0016, 0.4926, 0.0336], ["O", "2a", 0.0773, 0.284, 0.9904], ["O", "2a", 0.0741, 0.5359, 0.4335], ["O", "2a", 0.1284, 0.1805, 0.7352], ["O", "2a", 0.1349, 0.8371, 0.7972], ["O", "2a", 0.1461, 0.8966, 0.373], ["O", "2a", 0.1562, 0.1845, 0.452], ["O", "2a", 0.2211, 0.5291, 0.7759], ["O", "2a", 0.252, 0.3831, 0.2364], ["O", "2a", 0.3545, 0.0351, 0.6172], ["O", "2a", 0.3489, 0.7554, 0.5523], ["O", "2a", 0.3723, 0.7434, 0.2676], ["O", "2a", 0.3795, 0.0634, 0.2035], ["O", "2a", 0.4187, 0.63, 0.0118], ["O", "2a", 0.4259, 0.3963, 0.5738], ["O", "2a", 0.486, 0.4203, 0.9782]], "relaxed_in": "r²SCAN+U (U = 1.7 eV on Mn)", "starting_structure": "a calculated one from the Alexandria database"}, "ground_state": {"method": "r²SCAN+U", "program": "dft", "energy_above_hull_meV_per_atom": 17, "magnetic_order": "antiferromagnetic", "kind_of_order_is_decided_in_this_method": false}, "notes_on_the_results": {"notes": ["Electrons, whose edge lies at the zone-boundary point k = (0, 0, 0.5): 1.24 mₑ along a, 920 normal to the ab plane and 13000 along b, with a harmonic mean of 3.72. Their density-of-states mass, with all bands and valleys, is 7.12 mₑ. At the edge's own wavevector, the next band of its spin lies 3.64 eV higher. Among the states within 0.1 eV of the edge, that vertical distance falls to about 3.01 eV.", "HSE06 puts the conduction bottom at Γ, so the electrons' masses may differ from these.", "The gap of these bands, 0.38 eV, is well under HSE06's, 2.06, but HSE06 can overstate the gaps of such compounds, so either may be the nearer.", "The real crystal may be a metal, without these band edges.", "The remaining notes are on the crystal's structure and ground state.", "The magnetic order is undecided, since the lowest states are too close to rank with confidence.", "The crystal has moments on Cu, which has no U, and in our tests on such compounds the gap in r²SCAN+U was typically a third of HSE06's."], "on_the_method": {"known_error": "We have no test on magnets or on bands as narrow as its electrons' and holes', whose masses depend strongly on the functional and the U, and whose real carriers often hop as small polarons."}}, "run_times": {"this_property": ["r²SCAN+U single point with band energies, 8 runs (52 atoms, 60 k-points, spin-polarised): from 3.8 min (bands at 43 k-points) to 17 min (bands at 266 k-points) on 16 vCPUs, summing to 76 min.", "BoltzTraP2, band interpolation and Boltzmann transport (52 atoms, 8 bands, 564 irreducible k-points): 4 s on 4 vCPUs (AMD EPYC).", "Together these used 20 vCPU-hours."]}}